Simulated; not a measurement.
{"formula": "Nb3CrB7", "space_group": "Cmcm", "property": "surface energy and work function", "of": {"face": "(0 1 0)", "terminations": ["2 B, with 2 Nb at 0.32 Å beneath it as cut", "2 B, with 2 Nb at 0.38 Å beneath it as cut"]}, "method": {"name": "r²SCAN on a slab", "program": "dft", "known_error": "In our r²SCAN tests on four faces of Fe and Ni, work functions were 0.25 to 1.0 eV too low, and Fe's mean surface energy matched measurement; other magnets' are untested."}, "notes": ["The slab was started in the crystal's magnetic order, and no other was tried at the face.", "The surface stress is rough: in our test on one face of a metal, it went from 0.8 to 1.9 N/m with the mesh and the thickness.", "The moments are sizes, for each element's outermost atoms, however deep those lie. Each is within a sphere whose radius is about 0.4 of its atom's shortest bond, so a change in that bond at the face changes the value by that alone.", "The cut breaks 39.0 Nb–B (2.38 to 2.68 Å), 21.3 Nb–Nb (3.15 to 3.37 Å), 7.1 B–B (1.71 Å) and 3.5 Nb–Cr (2.88 Å) bonds per nm², for the two new faces together.", "The slab's two sides differ, so its energy and stress are their means, and any pair of numbers is in the order of the terminations.", "The slab is bare and stoichiometric. A learned potential (PET-OMat) chose its cut and starting positions, from which r²SCAN relaxed it, with its middle held. A reconstruction may have been missed, and no other thickness was tried.", "The remaining notes are on the crystal's structure and ground state.", "r²SCAN puts the magnetic metals Cr, Fe and Co too low in energy beside many of their compounds, so one that has been made can seem unstable, most of all where that element is among its competing phases.", "r²SCAN can give a metal moments that are too large, or that the real one lacks, and can choose the wrong order."], "structure": {"cell": {"a": 3.175, "b": 14.369, "c": 8.883}, "sites": [["Nb", "4c", 0, 0.2481, 0.25], ["Nb", "8f", 0, 0.1071, 0.5528], ["Cr", "4c", 0, 0.0474, 0.25], ["B", "4c", 0, 0.4345, 0.25], ["B", "8f", 0, 0.2724, 0.5331], ["B", "8f", 0, 0.3668, 0.6512], ["B", "8f", 0, 0.4852, 0.593]], "relaxed_in": "r²SCAN", "starting_structure": "a calculated one from the Alexandria database", "slab": {"atoms": 44, "thickness_A": 14.4, "surface_cell": {"a": 3.17, "b": 8.88, "gamma": 90.0}}}, "values": {"mean_surface_energy_J_per_m2": 2.66, "work_function_eV": [4.45, 4.52], "mean_tensile_surface_stress_averaged_over_directions_N_per_m": 4.1, "outer_atoms_move_out_from_slab_middle_A": [{"B": -0.06}, {"B": 0.01}], "moment_within_spheres_of_topmost_atoms_μB": [{"Cr": 0.88}, {"Cr": 0.96}], "their_moment_within_spheres_in_the_crystal_μB": [{"Cr": 1.08}, {"Cr": 1.08}]}, "ground_state": {"method": "r²SCAN", "program": "dft", "energy_above_hull_meV_per_atom": 1, "magnetic_order": "ferromagnetic"}, "run_times": {"this_property": ["The learned potential PET-OMat, first guess at the structure, which DFT may not use (22 atoms): 8 s on 4 vCPUs (AMD EPYC).", "The learned potential PET-OMat, screening and relaxations of candidate slabs, 5 runs: from 12 s (at most 96 atoms) to 3.0 min (at most 96 atoms, 9 faces) on 16 vCPUs, summing to 10 min.", "r²SCAN relaxation in a fixed cell, 3 runs (spin-polarised, cell with vacuum): from 51 s (44 atoms, 60 k-points, 5 steps) to 6.9 min (110 atoms, 15 k-points, 6 steps) on 16 vCPUs, summing to 12 min.", "r²SCAN single point, 6 runs (spin-polarised): from 68 s (44 atoms, 126 k-points, cell with vacuum) to 6.3 min (110 atoms, 40 k-points, cell with vacuum) on 16 vCPUs, summing to 20 min.", "Together these used 11 vCPU-hours.", "These runs were for 3 cuts of its faces together."]}}